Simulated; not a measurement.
{"formula": "K2NaAg3(CN)6", "space_group": "P-31m", "property": "band gap under pressure", "method": {"name": "r²SCAN, from cells of slightly less and more volume with the shape and atoms relaxed, at 0 K", "program": "dft", "known_error": "In our tests of r²SCAN on nine mostly stiff crystals without moments, the gap's dE/d ln V was on average 1.0 eV from the measured one and its dE/dP 7 meV per GPa, though a soft crystal's error per GPa can be many times that."}, "notes": ["The remaining notes are on the crystal's structure and ground state.", "The gap in r²SCAN is typically 20 to 30% too narrow, by our tests."], "structure": {"cell": {"a": 6.883, "c": 8.684}, "sites": [["K", "2c", "1/3", "2/3", 0], ["Na", "1a", 0, 0, 0], ["Ag", "3g", 0.5, 0, 0.5], ["C", "6k", 0.3642, 0, 0.2908], ["N", "6k", 0.2942, 0, 0.169]], "relaxed_in": "r²SCAN", "starting_structure": "a measured one from the Crystallography Open Database"}, "values": {"gap_slope_with_pressure_meV_per_GPa": -228, "gap_slope_with_log_volume_eV": 3.26, "least_direct_gap_slope_with_log_volume_eV": 3.26, "hydrostatic_bulk_modulus_GPa": 14.3}, "ground_state": {"method": "r²SCAN", "program": "dft", "energy_above_hull_meV_per_atom": 208, "band_gap_eV": 2.82, "magnetic_order": "none"}, "notes_on_the_results": {"notes": ["With 2% less and more volume (steps of 0.02 in ln V), and the shape and atoms relaxed, the pressure changes by +0.30 and −0.27 GPa, which is a bulk modulus of 14.3 GPa. Each 1% of volume changes a by 0.55% and c by −0.11%.", "The r²SCAN gap changes by −66 meV when squeezed and by +64 meV when stretched, so dE/d ln V is 3.26 eV and dE/dP is −227.6 meV per GPa.", "The gap stays direct, so the least direct gap has nearly the same slope."]}, "run_times": {"this_property": ["r²SCAN relaxation in a fixed cell, 5 runs (18 atoms, 150 k-points): from 7 s (2 steps) to 17 s (5 steps) on 16 vCPUs (AMD EPYC), summing to 58 s.", "r²SCAN single point with band energies, 3 runs (18 atoms, 24 k-points, bands at 32 k-points): 17 to 19 s each on 4 vCPUs (AMD EPYC), summing to 54 s.", "Together these used 19 vCPU-minutes."]}}